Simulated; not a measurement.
{"formula": "K2Be5As4", "space_group": "Cmcm", "property": "electric field gradients and quadrupole couplings", "method": {"name": "r²SCAN", "program": "dft", "known_error": "In our tests on 74 crystals, 83 quadrupole couplings of various elements lay typically 10% from the measured ones, and within 25% four times in five, though small ones can be far off."}, "notes": ["The gradients are for atoms at rest. Vzz is the tensor's principal value of largest size. A coupling is the size of eQVzz/h, for the isotope's tabulated quadrupole moment Q (Stone, IAEA, INDC(NDS)-0833, 2021). A site's number counts its element's sites in the structure's order.", "The remaining notes are on the crystal's structure and ground state.", "The gap in r²SCAN is typically 20 to 30% too narrow, by our tests."], "structure": {"cell": {"a": 10.719, "b": 6.43, "c": 10.782}, "sites": [["K", "8e", 0.2229, 0, 0], ["Be", "4c", 0, 0.0056, 0.25], ["Be", "8f", 0, 0.3516, 0.6142], ["Be", "8g", 0.1354, 0.3952, 0.25], ["As", "8f", 0, 0.2793, 0.0975], ["As", "8g", 0.1578, 0.7623, 0.25]], "relaxed_in": "r²SCAN", "starting_structure": "a guess, made by putting other elements into another crystal's structure, and relaxing or resizing it with learned potentials"}, "values": {"sites": {"K": {"Vzz_1e21_V_per_m2": 2.46, "asymmetry": 0.24, "isotope": "39K", "quadrupole_coupling_size_MHz": 3.58, "highest_NQR_line_MHz": 1.81}, "Be1": {"Vzz_1e21_V_per_m2": 0.179, "asymmetry": 0.38, "isotope": "9Be", "quadrupole_coupling_size_MHz": 0.228, "highest_NQR_line_MHz": 0.117}, "Be2": {"Vzz_1e21_V_per_m2": -0.078, "asymmetry": 0.69, "isotope": "9Be", "quadrupole_coupling_size_MHz": 0.1, "highest_NQR_line_MHz": 0.054}, "Be3": {"Vzz_1e21_V_per_m2": 0.067, "asymmetry": 0.11, "isotope": "9Be", "quadrupole_coupling_size_MHz": 0.085, "highest_NQR_line_MHz": 0.043}, "As1": {"Vzz_1e21_V_per_m2": -4.01, "asymmetry": 0.51, "Vzz_axis": "along a", "isotope": "75As", "quadrupole_coupling_size_MHz": 30.1, "highest_NQR_line_MHz": 15.7}, "As2": {"Vzz_1e21_V_per_m2": 4.53, "asymmetry": 0.06, "Vzz_axis": "at 86° to its shortest bond (to Be)", "isotope": "75As", "quadrupole_coupling_size_MHz": 34.1, "highest_NQR_line_MHz": 17.1}}}, "ground_state": {"method": "r²SCAN", "program": "dft", "energy_above_hull_meV_per_atom": 42, "magnetic_order": "none"}, "notes_on_the_results": {"notes": ["By Löwdin's projections, As1's p orbital along the axis of Vzz holds 1.35 electrons, and the two across it 1.22 each on average; As2's p orbital along the axis of Vzz holds 1.19 electrons, and the two across it 1.30 each on average. These counts move charge from anions to cations, so they compare only between sites with like neighbours, and to about 0.03 electron. In our tests an imbalance of under 0.2 electron followed the gradient poorly."]}, "run_times": {"this_property": ["r²SCAN single point with electric field gradients (22 atoms, 108 k-points): 27 s on 4 vCPUs (Intel Xeon).", "r²SCAN single point (22 atoms, 108 k-points): 38 s on 4 vCPUs (Intel Xeon).", "Together these used 4.3 vCPU-minutes."]}}